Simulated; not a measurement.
{"formula": "Zr3VTe8", "space_group": "C2/m", "property": "magnetic ground state among collinear orders", "method": {"name": "r²SCAN+rVV10", "program": "dft", "known_error": "On metals of V to Ni other than oxides and halides in our tests, it told rightly whether a magnet has a net moment or is an antiferromagnet in 82 of 96, made strong magnets' net moments 14% too large on average, and gave moments to 13 of 22 that have no magnetic order. Its competing phases and elements may have used any of our builds. Put on one zero, their energies agreed within 0.13 meV per atom in nine of ten, but about one magnetic run in fifty ended in another state."}, "notes": ["The moments are spins alone, and a site's is that within a sphere whose radius is about 0.4 of its atom's shortest bond.", "A label such as Te2 counts that element's sites, in the structure's order.", "The values with spin–orbit coupling rest on a further run, with no atom moved and the spins started along c. All the others leave it out.", "The polarisation is averaged over about 0.1 eV.", "Moments that are too large can reverse the polarisation's sign, as they do in iron.", "In our tests, without rVV10, r²SCAN made most magnetic metals' net moments too large, a few by over half. A weak moment can be several times too large, and even a large one may not be real."], "caution": "Some of these results are doubtful; see the notes after them.", "values": {"magnetic_order": "ferromagnetic", "kind_of_order_is_decided_in_this_method": false, "net_moment_μB_per_formula_unit": 1.79, "magnetisation_T": 0.057, "site_moments_μB": {"V": 1.9, "Te2": -0.04, "Te3": -0.05}, "spin_polarisation_at_fermi_level_percent": 61, "with_spin_orbit": {"sizes_of_spin_moments_μB": {"V": 1.94}, "net_spin_moment_μB_per_formula_unit": 1.89}, "without_it_on_the_same_k_points": {"sizes_of_spin_moments_μB": {"V": 1.88}, "net_spin_moment_μB_per_formula_unit": 1.75}, "list_of_orders": [{"order": "spins opposed in none of the V–V pairs at 7.80 Å and all at 8.32 Å", "energy_meV_per_magnetic_atom": -0.1}, {"order": "parallel spins", "energy_meV_per_magnetic_atom": 0}, {"order": "spins opposed in 2/3 of the V–V pairs at 7.80 Å and half at 8.32 Å", "energy_meV_per_magnetic_atom": 7.2}, {"order": "spins opposed in 2/3 of the V–V pairs at 7.80 Å and all at 8.32 Å", "energy_meV_per_magnetic_atom": 9.0}]}, "structure": {"cell": {"a": 13.495, "b": 7.793, "c": 8.349, "beta": 122.78}, "sites": [["Zr", "2a", 0, 0, 0], ["Zr", "4e", 0.25, 0.25, 0], ["V", "2b", 0, 0.5, 0], ["Te", "4i", 0.2536, 0, 0.2595], ["Te", "4i", 0.2549, 0, 0.7492], ["Te", "8j", 0.0034, 0.2586, 0.2506]], "relaxed_in": "r²SCAN+rVV10", "starting_structure": "a calculated one from the Alexandria database"}, "ground_state": {"method": "r²SCAN+rVV10", "program": "dft", "energy_above_hull_meV_per_atom": 63}, "notes_on_the_results": {"notes": ["By their coarse meshes of k-points, the list's energies can be several meV off.", "The crystal's structure is within 0.1 Å of space group R-3m.", "The magnetic order is undecided, since the lowest states are too close to rank with confidence. One of them has opposed spins and no net moment, and the values are for another.", "No state is clearly lower than this one, of those found from seven collinear starts. The list's distances and energies, per V, are from rougher runs with fewer k-points, on the structure relaxed from parallel spins. With the two compared states relaxed and with the full k-points, the best other state lies 0.3 meV per V lower. That is so slight that parallel spins are shown by convention. The list leaves out further states, from +9.6 up."]}}